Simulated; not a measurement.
{"material": "amorphous SiO₂/largely crystalline HfO₂ with an oxide layer of Pm, at 10.9×10¹⁴ cations/cm²", "family": "thinner and thicker dipole layers between amorphous silica and largely crystalline hafnia", "design": {"dopant": "Pm", "codopant": null, "share": 50, "cations": 12}, "added_cations_1e14_per_cm2": {"Pm": 10.88}, "method": "Learned potentials made this structure. NEP89 quenched the two films, and PET-MAD relaxed them, and then, with every mass set to 25 u, melted the middle of the stack at 5000 K, held it at 3200 K for 4.5 ps, cooled it to 1400 K in 9 ps and then to 100 K, and relaxed it. r²SCAN in our DFT code at 500 eV (PAW, Γ point, dipole correction) then relaxed it for up to 12 steps, towards 0.12 eV/Å. Atoms tagged 0 stayed where the potentials put them, and those tagged 2 moved as one body. The undoped stacks' and crystalline oxides' values were calculated beforehand in our DFT code, with the same PAW files. A threshold shift is the vacuum step of a blank, which is the same stack with a layer of HfO₂, less this stack's. The learned potential is poor for open 4f shells, so it melted La in place of Pm, and only the DFT relaxation tells the two apart. There Pm is trivalent, with its 4f electrons held in the core, so their levels are left out of the gap. The blank's layer has as many cations as this one. What HSE06 adds to the blank is taken from a blank with eight. No cell was tested for whether bonds still join the silica to the hafnia.", "check_against_measurements": "At this dose the method failed its check. With La, Al and Y, mean shifts from the blank were 0.37 V off, where predicting no shift gives 0.29, though the three came out in the measured order. From the stack with no layer, which wasn't the check's zero, they were 0.20 V off. The measured values were interpolated or scaled from other doses, and the other elements and quantities are unchecked at this one. No measured shift was compared for Pm.", "limits": "There is no silicon channel, gate metal or fixed charge, and the layer was put at the interface by hand. The potentials have no explicit long-range electrostatics. PET-MAD's energies favour large dipoles more than r²SCAN's do, so it probably exaggerates differences between layers. The slab's free faces can set its gap. The melt's height is fixed by an assumed volume for each oxide, which the added thickness mostly repeats.", "note": "This is one small glass. Its step scatters from glass to glass by 0.6 to 1.2 V, depending on the layer, so only the mean of many is a prediction. A state's shares are as our DFT code divides it among the atoms, and another division would give other shares.", "caution": "Some of these results are doubtful; see the notes after them.", "zero_of_the_shifts": "The blank only adds HfO₂ to HfO₂, which should shift nothing, yet its vacuum step lies 0.41 ± 0.05 V from that of the stack with no layer, for an unknown cause. So the zero of these shifts is unsure by about that much, and those from the blank were mostly more negative than the measured ones.", "threshold_shift_of_all_cells_V": {"mean": -0.833, "standard_error": 0.078, "cells": 128, "mean_from_the_stack_with_no_layer": -0.423}, "r2SCAN": {"vacuum_step_hafnia_less_silica_eV": -0.455, "slab_gap_eV": 4.068, "highest_filled_state_shares": {"O": 0.93, "Si": 0.0, "Hf": 0.01, "Pm": 0.07}, "lowest_empty_state_shares": {"O": 0.66, "Si": 0.24, "Hf": 0.01, "Pm": 0.09}, "threshold_shift_V": -0.954, "largest_force_left_eV_per_angstrom": 0.052, "dopants": {"Pm": {"effective_coordination_number": 5.72, "oxygen_bond_angstrom": 2.383, "share_of_its_oxygens_on_Si": 0.45, "share_of_its_oxygens_on_Hf": 0.5}}, "Si_O_Si_bridges": 39, "oxygens_on_one_Si": 18, "O_O_bonds": 0}, "structure_from_the_learned_potentials": {"cell_angstrom": [10.5, 10.5, 31.0], "elements": "O O Si O O O O O O O Si O O O Si Si O O Si Si O O Si Si O O Si O Si Si O Si Si Si Si Si O Si Si O Si O Si O O O O O Si O O O O O O Si O O O O O O O Si O O Si O O O O O Hf O O Hf O O O O O Hf Hf Hf O Hf O O O O Hf O O O Hf O O Hf Hf O O O O O O O Hf O O O Hf Hf Hf O O O O O O O O Hf O O O Hf Hf Hf O Hf O Hf O O Hf O O O O Hf Hf Hf O O O O O O O O O O Pm Pm O O O O Pm Pm O O Pm O Pm Pm O Pm Pm Pm O Pm Pm O", "tags": "010111010010110100001001011111000111000000000101000011110111110111111000211212212211112222212211112211211212211121122121221121121222211211221221111111111111111111111111111111", "positions_angstrom": [[8.918, 8.432, 8.41], [2.543, 1.651, 9.864], [9.775, 1.052, 7.177], [6.843, 9.239, 9.914], [3.504, 3.529, 13.415], [2.931, 0.264, 12.197], [4.837, 8.443, 8.008], [3.424, 0.256, 15.417], [6.283, 1.078, 8.624], [0.777, 1.049, 6.589], [6.436, 8.327, 13.566], [5.702, 6.305, 5.58], [10.391, 0.984, 11.531], [4.907, 5.067, 12.113], [7.134, 6.383, 6.452], [1.456, 6.636, 16.886], [3.78, 4.45, 5.325], [2.109, 9.531, 5.464], [1.842, 8.138, 6.306], [5.511, 2.351, 7.978], [9.328, 9.395, 10.671], [2.535, 3.349, 7.279], [4.111, 5.93, 5.976], [8.598, 5.235, 10.202], [6.579, 3.515, 7.756], [1.724, 5.053, 17.003], [9.49, 0.541, 10.323], [8.914, 0.007, 15.779], [3.424, 5.062, 12.887], [8.292, 8.441, 9.857], [4.159, 5.885, 7.6], [8.142, 3.76, 7.478], [2.794, 3.078, 8.848], [9.855, 3.289, 13.373], [4.363, 1.338, 16.242], [1.05, 4.449, 11.117], [8.94, 2.442, 6.877], [2.239, 0.499, 6.162], [9.228, 8.556, 6.82], [8.087, 7.658, 6.05], [5.133, 6.892, 8.443], [8.111, 5.044, 6.453], [3.501, 2.99, 6.014], [4.367, 2.756, 9.047], [4.866, 2.257, 6.504], [7.904, 1.019, 10.599], [2.849, 6.98, 5.657], [7.207, 7.678, 14.858], [3.508, 9.333, 8.338], [3.264, 0.193, 7.444], [6.653, 6.576, 7.994], [2.259, 8.384, 7.875], [8.321, 6.862, 10.204], [3.385, 6.212, 13.986], [5.15, 0.761, 10.891], [3.469, 0.563, 10.706], [0.204, 7.961, 6.362], [7.206, 4.911, 11.067], [8.455, 2.507, 13.086], [6.789, 4.86, 19.796], [5.165, 6.573, 10.03], [0.648, 3.336, 12.251], [8.663, 4.085, 8.989], [6.513, 0.354, 10.064], [3.42, 9.642, 9.894], [10.116, 5.147, 10.785], [5.979, 6.022, 11.342], [1.805, 4.057, 9.697], [8.3, 1.195, 18.224], [9.102, 10.183, 6.568], [2.8, 1.732, 5.232], [9.939, 0.973, 8.796], [10.314, 8.036, 25.342], [5.027, 0.023, 22.082], [0.224, 7.064, 15.892], [6.814, 2.788, 25.344], [8.555, 4.845, 22.07], [1.567, 4.081, 25.716], [3.314, 1.313, 23.954], [3.07, 8.024, 19.844], [10.312, 9.287, 23.758], [3.314, 2.787, 25.342], [5.078, 1.343, 20.484], [10.449, 9.2, 21.682], [10.38, 10.429, 20.036], [10.263, 9.126, 16.306], [8.564, 1.642, 25.768], [3.314, 6.564, 23.956], [6.815, 6.563, 23.956], [8.562, 9.331, 25.716], [8.564, 5.45, 24.243], [1.73, 2.805, 21.602], [10.315, 6.565, 23.952], [1.563, 1.64, 25.766], [1.359, 1.342, 20.318], [5.059, 5.246, 22.004], [1.538, 0.041, 22.097], [10.42, 4.061, 21.601], [3.314, 8.037, 25.343], [5.064, 1.641, 25.768], [3.961, 2.875, 19.694], [10.07, 7.6, 20.665], [10.313, 1.314, 23.956], [5.704, 1.809, 15.447], [7.101, 5.979, 17.356], [5.064, 6.891, 25.768], [3.393, 4.009, 21.55], [6.813, 9.286, 23.76], [10.313, 4.038, 23.762], [6.582, 10.342, 19.978], [6.624, 9.062, 21.601], [8.474, 0.942, 20.158], [6.815, 8.036, 25.343], [1.659, 8.007, 21.93], [1.036, 7.218, 18.348], [5.06, 4.081, 25.717], [8.56, 4.083, 25.718], [1.6, 5.298, 22.11], [6.814, 1.314, 23.956], [3.374, 2.607, 16.537], [8.566, 6.89, 25.768], [5.064, 0.2, 24.243], [0.067, 5.117, 19.96], [3.215, 0.248, 20.128], [3.314, 4.037, 23.758], [2.935, 3.849, 18.108], [6.692, 4.032, 21.6], [1.563, 0.201, 24.241], [4.971, 2.702, 21.96], [5.064, 5.451, 24.244], [5.063, 9.331, 25.716], [8.562, 0.202, 24.243], [6.814, 4.036, 23.76], [7.218, 7.677, 20.365], [3.288, 9.164, 21.591], [1.562, 9.331, 25.714], [4.927, 8.5, 14.138], [8.524, 10.175, 21.969], [3.314, 9.285, 23.759], [10.314, 2.787, 25.344], [1.46, 6.663, 20.353], [1.563, 5.451, 24.244], [1.563, 6.89, 25.768], [6.994, 2.299, 20.535], [8.802, 8.409, 17.541], [8.834, 3.848, 16.904], [4.578, 4.951, 17.67], [6.426, 4.606, 15.052], [2.707, 7.569, 16.32], [4.936, 8.013, 21.652], [6.429, 7.207, 12.322], [9.559, 4.79, 13.755], [8.621, 5.843, 15.504], [7.004, 9.784, 17.22], [0.954, 10.28, 17.275], [1.408, 2.42, 18.639], [7.121, 9.67, 13.053], [0.062, 2.302, 14.508], [9.147, 0.126, 13.354], [5.105, 6.533, 15.918], [5.194, 8.215, 17.68], [0.596, 9.516, 14.381], [5.144, 6.618, 19.589], [9.838, 2.322, 20.758], [2.195, 1.707, 13.8], [8.73, 6.494, 19.082], [2.178, 5.371, 11.852], [3.118, 9.417, 17.908], [6.659, 3.693, 17.561], [2.681, 8.555, 13.976], [4.873, 0.686, 17.667], [10.16, 2.023, 16.969], [6.184, 3.117, 13.541], [2.955, 5.221, 19.885]]}, "structure_after_r2SCAN": {"cell_angstrom": [10.5, 10.5, 31.0], "elements": "O O Si O O O O O O O Si O O O Si Si O O Si Si O O Si Si O O Si O Si Si O Si Si Si Si Si O Si Si O Si O Si O O O O O Si O O O O O O Si O O O O O O O Si O O Si O O O O O Hf O O Hf O O O O O Hf Hf Hf O Hf O O O O Hf O O O Hf O O Hf Hf O O O O O O O Hf O O O Hf Hf Hf O O O O O O O O Hf O O O Hf Hf Hf O Hf O Hf O O Hf O O O O Hf Hf Hf O O O O O O O O O O Pm Pm O O O O Pm Pm O O Pm O Pm Pm O Pm Pm Pm O Pm Pm O", "tags": "010111010010110100001001011111000111000000000101000011110111110111111000211212212211112222212211112211211212211121122121221121121222211211221221111111111111111111111111111111", "positions_angstrom": [[8.918, 8.432, 8.41], [2.521, 1.668, 9.836], [9.775, 1.052, 7.177], [6.834, 9.28, 9.872], [3.384, 3.563, 13.237], [2.851, 0.293, 12.154], [4.837, 8.443, 8.008], [3.399, 0.656, 15.219], [6.283, 1.078, 8.624], [0.777, 1.049, 6.589], [6.281, 8.618, 13.279], [5.702, 6.305, 5.58], [10.398, 1.046, 11.512], [4.882, 5.112, 12.057], [7.134, 6.383, 6.452], [1.23, 7.082, 16.293], [3.78, 4.45, 5.325], [2.109, 9.531, 5.464], [1.842, 8.138, 6.306], [5.511, 2.351, 7.978], [9.327, 9.431, 10.662], [2.535, 3.349, 7.279], [4.111, 5.93, 5.976], [8.572, 5.295, 10.166], [6.579, 3.515, 7.756], [1.515, 5.518, 16.392], [9.495, 0.574, 10.314], [8.778, 0.328, 15.472], [3.355, 5.122, 12.788], [8.274, 8.489, 9.851], [4.159, 5.885, 7.6], [8.142, 3.76, 7.478], [2.794, 3.078, 8.848], [9.712, 3.508, 13.205], [4.308, 1.788, 15.987], [1.012, 4.552, 10.999], [8.94, 2.442, 6.877], [2.239, 0.499, 6.162], [9.228, 8.556, 6.82], [8.087, 7.658, 6.05], [5.133, 6.892, 8.443], [8.111, 5.044, 6.453], [3.501, 2.99, 6.014], [4.367, 2.756, 9.047], [4.866, 2.257, 6.504], [7.913, 1.063, 10.58], [2.849, 6.98, 5.657], [7.015, 8.134, 14.659], [3.508, 9.333, 8.338], [3.264, 0.193, 7.444], [6.653, 6.576, 7.994], [2.259, 8.384, 7.875], [8.245, 6.913, 10.197], [3.31, 6.353, 13.8], [5.116, 0.803, 10.867], [3.448, 0.59, 10.692], [0.204, 7.961, 6.362], [7.176, 4.953, 11.031], [8.332, 2.652, 12.954], [6.489, 5.335, 19.217], [5.119, 6.604, 10.016], [0.511, 3.46, 12.1], [8.663, 4.085, 8.989], [6.506, 0.384, 10.093], [3.407, 9.658, 9.888], [10.133, 5.321, 10.617], [5.961, 6.081, 11.311], [1.789, 4.082, 9.625], [7.966, 1.644, 17.676], [9.102, 10.183, 6.568], [2.8, 1.732, 5.232], [9.939, 0.973, 8.796], [9.998, 8.518, 24.71], [4.722, 0.498, 21.429], [-0.005, 7.501, 15.288], [6.498, 3.27, 24.712], [8.241, 5.324, 21.44], [1.251, 4.564, 25.084], [2.998, 1.795, 23.323], [2.792, 8.468, 19.237], [9.996, 9.77, 23.126], [2.998, 3.269, 24.71], [4.782, 1.774, 19.783], [10.146, 9.698, 21.058], [10.058, 10.948, 19.445], [10.153, 9.51, 16.09], [8.248, 2.125, 25.137], [2.998, 7.046, 23.325], [6.499, 7.045, 23.324], [8.247, 9.814, 25.084], [8.248, 5.933, 23.612], [1.4, 3.278, 20.96], [9.999, 7.048, 23.321], [1.247, 2.123, 25.135], [1.084, 1.815, 19.653], [4.748, 5.72, 21.372], [1.234, 0.532, 21.469], [10.113, 4.543, 20.966], [2.998, 8.519, 24.712], [4.748, 2.123, 25.136], [3.592, 3.319, 19.129], [9.792, 8.109, 20.027], [9.998, 1.796, 23.324], [5.724, 2.144, 15.264], [6.929, 6.462, 16.883], [4.749, 7.373, 25.136], [3.083, 4.452, 20.936], [6.497, 9.769, 23.128], [9.997, 4.52, 23.13], [6.356, 10.74, 19.38], [6.316, 9.508, 21.011], [8.163, 1.423, 19.605], [6.5, 8.518, 24.711], [1.352, 8.496, 21.318], [0.751, 7.736, 17.703], [4.744, 4.564, 25.085], [8.245, 4.565, 25.086], [1.281, 5.787, 21.483], [6.498, 1.796, 23.325], [3.364, 3.089, 16.14], [8.25, 7.373, 25.137], [4.748, 0.683, 23.612], [-0.242, 5.618, 19.34], [2.889, 0.681, 19.484], [2.998, 4.519, 23.126], [2.702, 4.37, 17.557], [6.362, 4.477, 20.99], [1.247, 0.683, 23.609], [4.667, 3.16, 21.314], [4.748, 5.933, 23.612], [4.747, 9.813, 25.085], [8.247, 0.684, 23.611], [6.498, 4.518, 23.128], [6.889, 8.053, 19.874], [2.978, 9.638, 20.966], [1.246, 9.814, 25.082], [4.722, 8.753, 13.7], [8.218, 10.656, 21.387], [2.998, 9.768, 23.127], [9.998, 3.269, 24.712], [1.157, 7.159, 19.744], [1.247, 5.934, 23.612], [1.247, 7.373, 25.137], [6.665, 2.769, 19.884], [8.616, 8.836, 17.259], [8.642, 4.354, 16.502], [4.374, 5.484, 17.207], [6.302, 5.009, 14.731], [2.505, 8.041, 15.806], [4.613, 8.486, 21.063], [6.412, 7.304, 12.238], [9.342, 5.02, 13.447], [8.418, 6.212, 15.104], [6.849, 10.143, 16.858], [0.832, 10.751, 16.978], [1.104, 2.965, 18.017], [7.006, 9.902, 12.681], [-0.054, 2.608, 14.378], [8.976, 0.38, 13.208], [4.99, 6.982, 15.548], [5.002, 8.661, 17.228], [0.609, 10.023, 14.139], [4.841, 7.075, 19.09], [9.511, 2.847, 20.084], [1.964, 1.756, 13.663], [8.378, 6.902, 18.66], [2.149, 5.464, 11.711], [2.988, 9.875, 17.387], [6.464, 4.219, 17.1], [2.488, 8.704, 13.575], [4.714, 1.19, 17.472], [9.828, 2.452, 16.61], [6.104, 3.376, 13.372], [2.673, 5.707, 19.297]]}, "notes_on_the_results": {"known_limit": "Where our DFT code holds a lanthanide's 4f shell in the core, it uses pslibrary's PAW files with an added f projector. That projector was set by agreement with VASP, so a repeat in VASP isn't wholly independent. "}, "run_times": ["melt and quench of 2 cells with the learned potential PET-MAD, 64 runs (174 atoms): 4,081 to 6,000 s each on 4 vCPUs (AMD EPYC).", "r²SCAN relaxation in our DFT code, 128 runs (174 atoms): 169 to 997 s each on 16 vCPUs (AMD EPYC, Intel Xeon).", "HSE06 single point in our DFT code, 4 runs (174 atoms): 548 to 1,548 s each on 16 vCPUs (AMD EPYC, Intel Xeon)."]}